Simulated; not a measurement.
{"formula": "Sr6ZnIn", "space_group": "I4/mmm", "property": "electric field gradients and quadrupole couplings", "method": {"name": "r²SCAN", "program": "dft", "known_error": "In our tests on 74 crystals, 83 quadrupole couplings of various elements lay typically 10% from the measured ones, and within 25% four times in five, though small ones can be far off."}, "notes": ["The gradients are for atoms at rest. Vzz is the tensor's principal value of largest size. A coupling is the size of eQVzz/h, for the isotope's tabulated quadrupole moment Q (Stone, IAEA, INDC(NDS)-0833, 2021). A site's number counts its element's sites in the structure's order.", "Spin–orbit coupling is left out, which can move the gradients at and beside In. In our tests it moved some heavy elements' by next to nothing, and Bi's in Bi₂Se₃ by over half."], "caution": "Some of these results are doubtful; see the notes after them.", "structure": {"cell": {"a": 5.784, "c": 20.842}, "sites": [["Sr", "4e", 0, 0, 0.2518], ["Sr", "8g", 0, 0.5, 0.0908], ["Zn", "2a", 0, 0, 0], ["In", "2b", 0, 0, 0.5]], "relaxed_in": "r²SCAN", "starting_structure": "a calculated one from the Alexandria database"}, "values": {"sites": {"Sr1": {"Vzz_1e21_V_per_m2": -0.64, "asymmetry": 0.0, "isotope": "87Sr", "quadrupole_coupling_size_MHz": 4.71, "highest_NQR_line_MHz": 0.785}, "Sr2": {"Vzz_1e21_V_per_m2": -1.83, "asymmetry": 0.34, "isotope": "87Sr", "quadrupole_coupling_size_MHz": 13.5, "highest_NQR_line_MHz": 2.22}, "Zn": {"Vzz_1e21_V_per_m2": -1.52, "asymmetry": 0.0, "isotope": "67Zn", "quadrupole_coupling_size_MHz": 4.49, "highest_NQR_line_MHz": 1.35}, "In": {"Vzz_1e21_V_per_m2": 2.04, "asymmetry": 0.0, "Vzz_axis": "along c", "isotope": "115In", "quadrupole_coupling_size_MHz": 38.1, "highest_NQR_line_MHz": 6.35}}}, "ground_state": {"method": "r²SCAN", "program": "dft", "energy_above_hull_meV_per_atom": 35, "magnetic_order": "none"}, "notes_on_the_results": {"notes": ["By Löwdin's projections, In's p orbital along the axis of Vzz holds 0.88 electrons, and the two across it 0.87 each on average. These counts move charge from anions to cations, so they compare only between sites with like neighbours, and to about 0.03 electron. In our tests an imbalance of under 0.2 electron followed the gradient poorly.", "At Sr1, Sr2 and Zn, a coarser mesh of k-points may change the gradient by up to a quarter, or by 0.04 × 10²¹ V/m² where it is small."]}, "run_times": {"this_property": ["r²SCAN single point with electric field gradients (8 atoms, 1,125 k-points): 13 s on 16 vCPUs (AMD EPYC).", "r²SCAN single point with electric field gradients (8 atoms, 512 k-points): 25 s on 4 vCPUs (AMD EPYC).", "r²SCAN single point (8 atoms, 243 k-points): 20 s on 4 vCPUs (AMD EPYC).", "Together these used 6.5 vCPU-minutes."]}}